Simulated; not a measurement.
{"material": "amorphous Dy₂Zr₂O₇ on monolayer MoS₂", "family": "amorphous insulators on monolayer channels", "design": {"channel": "MoS2", "host": "Zr", "guest": "Dy", "share": 0.5, "nitrogen": 0}, "what": "one periodic stack of partly crystallised Dy₂Zr₂O₇ and monolayer MoS₂, with two interfaces", "formula": "Dy20Mo12Zr20H8O74S24", "method": "A stack is periodic, with one perfect trigonal prismatic sheet of 12 formula units between the two faces of a film of the insulator. The film was melted and quenched alone by the learned potential PET-MAD, with every mass set to 25 u, and four hydrogens on each face, which extra anions balance (two H₂O in an oxide). Restraints kept it within 21 Å, the anions apart, and each hydrogen on an anion near its face. That potential, with D3's dispersion, laid the sheet on the film and set the stack's height. Then r²SCAN+rVV10 relaxed its atoms for up to about eight steps at Γ, and r²SCAN at one other k-point lined up the sheet and the film's middle by the potentials at their atoms. The insulator's edges are medians over 6 cells of the glass alone, which PET-MAD quenched and r²SCAN relaxed. They are from PBE0 with 1/ε∞ of exact exchange, in one snapshot of PET-MAD's zero-point and 300 K vibrations. The sheet is cut from the 2H crystal, as r²SCAN+rVV10 relaxes that. Its edges are the free sheet's in HSE06, each moved as spin–orbit coupling moves r²SCAN's. The code is our DFT code, but for the crystal, the spin–orbit shifts and the glass's ε∞, which are VASP's.", "check_against_measurements": {"summary": "This method failed its check, against 20 barriers for holes by photoemission on MoS₂ and WS₂ of one or more layers. A change of insulator was 1.31 eV off (root mean square), where 0.5 was allowed and predicting no change gives 1.28. The values were 1.0 eV off, and the worst, one each of TiO₂ and ZnO, 2.5 eV. Three changes of channel on silica were 0.95 eV off, against 0.57. Six conduction edges by internal photoemission were from 0.4 eV too low to 1.4 eV too high. These figures are from before hydrogen was tethered to the anions in the melt. The channel's gap, which the barrier for electrons subtracts, is unchecked, as are the density, the permittivity and the bonds.", "properties": {}}, "known_limit": "Where our DFT code holds a lanthanide's 4f shell in the core, it uses pslibrary's PAW files with an added f projector. That projector was set by agreement with VASP, so a repeat in VASP isn't wholly independent.", "caveats": ["The barriers rest on the dipoles of the film's faces, which the potential and the assumed amount of hydrogen set, and the standard errors leave that out. The potential feels no long-range field, and nothing keeps a film unpolarised. So a stack's barriers are for the film's middle, between faces whose own can differ by 2 eV. An insulator that is grown on a sheet may meet it quite differently, and its screening of the sheet's gap isn't included.", "A stack has a gap if r²SCAN gives it over 0.3 eV at its one k-point. The others are averaged in, and the mean is unsound if they are the majority.", "The learned potential treated Dy as Y. DFT has Dy with its 4f shell in the core, so the edges leave out any 4f levels.", "By our own rule, a cell is partly crystallised if its cations' strongest Bragg peak is over half a perfect crystal's. Glassy ones have 0.15 to 0.4 of it, and some lie between.", "The hybrid's gaps of these glasses can miss those of real films by about 2 eV either way. Silica's is 9.9 eV against a measured 8.9 (Afanas'ev and Stesmans, 2000).", "The quick quench leaves defects in some films, such as molecules of water, or silicon with under four anions."], "against_photoemission": "This very pair wasn't compared. In the check's ZrO₂ on monolayer MoS₂, the barrier for holes is 1.51 eV below one group's measured value. In the check's ZrO₂ on multilayer MoS₂, the barrier for holes is 0.23 eV above one group's measured value. Those two groups' measurements conflict by about 1.7 eV, once the calculated change with thickness is allowed for. This design may miss by another amount.", "this_stack": {"electron_barrier_ev": 2.862, "hole_barrier_ev": 0.826, "r2scan_gap_at_one_k_point_ev": 1.945}, "mean_of_all_stacks": {"electron_barrier_ev": 2.941, "hole_barrier_ev": 0.747, "percent_with_a_gap": 100.0}, "partly_crystallised": true, "strongest_bragg_peak_of_the_cations": 0.58, "closest_pair_across_without_hydrogen": {"atoms": "S–O", "angstrom": 3.06}, "hydrogens_on_no_anion": 0, "oxygens_with_two_or_more_hydrogens": 0, "quench_ps": 14.1, "structure_from_learned_potential": {"lattice_angstrom": [[11.0, 0.0, 0.0], [-5.5, 9.526, 0.0], [0.0, 0.0, 25.139]], "sites_fractional": [["Mo", 0.1719, 0.6783, 0.0545], ["S", 0.8377, 0.344, 0.9919], ["S", 0.8383, 0.3456, 0.1155], ["Mo", 0.3386, 0.011, 0.0546], ["S", 0.0062, 0.6778, 0.9921], ["S", 0.0046, 0.6785, 0.1155], ["Mo", 0.1727, 0.177, 0.0542], ["S", 0.8368, 0.8427, 0.9917], ["S", 0.8394, 0.845, 0.1156], ["Mo", 0.3385, 0.5128, 0.0558], ["S", 0.0059, 0.1777, 0.9919], ["S", 0.0048, 0.1771, 0.1145], ["Mo", 0.5046, 0.845, 0.0557], ["S", 0.1735, 0.5125, 0.9928], ["S", 0.1695, 0.511, 0.1167], ["Mo", 0.5066, 0.344, 0.0554], ["S", 0.1729, 0.0111, 0.992], ["S", 0.1709, 0.0102, 0.1159], ["Mo", 0.6712, 0.6774, 0.0547], ["S", 0.3419, 0.3481, 0.9949], ["S", 0.3382, 0.3438, 0.1168], ["Mo", 0.8372, 0.0099, 0.0536], ["S", 0.5039, 0.6797, 0.9942], ["S", 0.5058, 0.6785, 0.1176], ["Mo", 0.6713, 0.1778, 0.0544], ["S", 0.3393, 0.8447, 0.9932], ["S", 0.3372, 0.8447, 0.1169], ["Mo", 0.8388, 0.5113, 0.0538], ["S", 0.5048, 0.1779, 0.993], ["S", 0.5053, 0.1771, 0.1167], ["Mo", 0.0051, 0.8442, 0.0535], ["S", 0.6711, 0.5104, 0.9929], ["S", 0.6734, 0.5116, 0.1164], ["Mo", 0.0046, 0.3451, 0.0537], ["S", 0.6694, 0.01, 0.9928], ["S", 0.6734, 0.0126, 0.1164], ["O", 0.8718, 0.7382, 0.5951], ["Zr", 0.0844, 0.1479, 0.4814], ["O", 0.3693, 0.2891, 0.5742], ["Zr", 0.4787, 0.2699, 0.4321], ["O", 0.3205, 0.6565, 0.4713], ["O", 0.4109, 0.4088, 0.4285], ["O", 0.9247, 0.9365, 0.8041], ["O", 0.2951, 0.8522, 0.2814], ["O", 0.6851, 0.4201, 0.4319], ["O", 0.7325, 0.6561, 0.7607], ["O", 0.8462, 0.332, 0.527], ["Dy", 0.0685, 0.475, 0.4865], ["Zr", 0.05, 0.5013, 0.8024], ["O", 0.9675, 0.6197, 0.513], ["O", 0.0185, 0.9379, 0.5138], ["O", 0.1174, 0.0734, 0.3285], ["Zr", 0.5523, 0.9943, 0.6522], ["O", 0.5036, 0.0891, 0.8042], ["Zr", 0.8417, 0.1045, 0.3967], ["O", 0.6606, 0.3612, 0.6052], ["O", 0.9735, 0.5398, 0.3045], ["Dy", 0.7335, 0.4594, 0.5236], ["O", 0.4611, 0.5015, 0.3218], ["O", 0.0737, 0.8091, 0.3527], ["O", 0.9448, 0.5538, 0.6316], ["Zr", 0.4097, 0.2004, 0.774], ["Dy", 0.1405, 0.2838, 0.7107], ["O", 0.0483, 0.349, 0.6407], ["O", 0.4261, 0.0629, 0.6228], ["O", 0.8543, 0.1029, 0.4805], ["Zr", 0.6275, 0.7119, 0.5995], ["O", 0.6865, 0.0994, 0.5881], ["Dy", 0.1331, 0.5714, 0.6636], ["O", 0.3104, 0.8847, 0.4034], ["O", 0.7726, 0.8341, 0.6608], ["O", 0.9397, 0.2656, 0.2268], ["O", 0.3896, 0.8975, 0.7091], ["Dy", 0.1001, 0.8012, 0.4509], ["O", 0.4206, 0.5853, 0.5624], ["O", 0.948, 0.1928, 0.7672], ["Dy", 0.3245, 0.0786, 0.5465], ["O", 0.4289, 0.7404, 0.3568], ["O", 0.3161, 0.401, 0.6548], ["O", 0.6403, 0.6075, 0.5196], ["O", 0.2666, 0.1366, 0.4652], ["Dy", 0.1972, 0.6694, 0.3428], ["O", 0.5123, 0.8073, 0.6238], ["O", 0.1448, 0.4872, 0.739], ["O", 0.2595, 0.2798, 0.782], ["O", 0.5755, 0.771, 0.2536], ["O", 0.922, 0.5715, 0.7514], ["Zr", 0.2425, 0.958, 0.6816], ["O", 0.01, 0.08, 0.6717], ["Dy", 0.8489, 0.5589, 0.3733], ["Zr", 0.0513, 0.7411, 0.5795], ["O", 0.9507, 0.9926, 0.4202], ["Zr", 0.9352, 0.8832, 0.3545], ["O", 0.5263, 0.5814, 0.8872], ["Dy", 0.835, 0.9767, 0.7278], ["Zr", 0.4685, 0.8493, 0.4297], ["O", 0.7647, 0.6887, 0.3293], ["O", 0.4308, 0.6431, 0.806], ["O", 0.2441, 0.2412, 0.882], ["Zr", 0.9748, 0.3651, 0.2941], ["O", 0.037, 0.8205, 0.6999], ["O", 0.1598, 0.5389, 0.5692], ["Zr", 0.7217, 0.4739, 0.7921], ["Zr", 0.3519, 0.4476, 0.8355], ["O", 0.1462, 0.4129, 0.8456], ["O", 0.2236, 0.8468, 0.5253], ["O", 0.8255, 0.1187, 0.8681], ["O", 0.7199, 0.1208, 0.6966], ["O", 0.5439, 0.2002, 0.4996], ["O", 0.8457, 0.2532, 0.3506], ["Zr", 0.2163, 0.3761, 0.5847], ["O", 0.8842, 0.7348, 0.4242], ["O", 0.5127, 0.9179, 0.5088], ["O", 0.7638, 0.8902, 0.5595], ["O", 0.6031, 0.5513, 0.6466], ["Dy", 0.402, 0.8496, 0.7901], ["Dy", 0.6686, 0.7478, 0.8244], ["O", 0.1682, 0.4467, 0.3218], ["Zr", 0.5934, 0.7252, 0.3268], ["Dy", 0.0253, 0.8027, 0.7868], ["O", 0.8252, 0.6505, 0.8527], ["O", 0.2204, 0.7772, 0.6282], ["O", 0.2384, 0.9875, 0.7678], ["Dy", 0.8216, 0.6404, 0.679], ["O", 0.6403, 0.049, 0.4219], ["O", 0.0536, 0.5897, 0.4151], ["O", 0.0636, 0.1689, 0.5635], ["Dy", 0.0346, 0.1598, 0.8403], ["Zr", 0.6844, 0.1171, 0.5085], ["O", 0.1659, 0.7089, 0.8151], ["O", 0.3432, 0.1788, 0.6948], ["O", 0.5837, 0.7391, 0.4382], ["Dy", 0.8303, 0.3064, 0.6204], ["Zr", 0.4416, 0.5591, 0.4821], ["O", 0.067, 0.2579, 0.4135], ["Dy", 0.2478, 0.3127, 0.3578], ["Dy", 0.3505, 0.7512, 0.5586], ["Dy", 0.7275, 0.1569, 0.7915], ["O", 0.4138, 0.2146, 0.3587], ["Zr", 0.4812, 0.3389, 0.6418], ["Dy", 0.2725, 0.9993, 0.3338], ["O", 0.2137, 0.3769, 0.5005], ["O", 0.1412, 0.9611, 0.6077], ["O", 0.6061, 0.3383, 0.7317], ["Dy", 0.7954, 0.8237, 0.4813], ["Zr", 0.9532, 0.9686, 0.6025], ["O", 0.7676, 0.9315, 0.3454], ["O", 0.5145, 0.3839, 0.8216], ["O", 0.8309, 0.3779, 0.8219], ["O", 0.6423, 0.9176, 0.7847], ["H", 0.5197, 0.4603, 0.3171], ["H", 0.949, 0.2287, 0.1935], ["H", 0.6314, 0.8431, 0.2285], ["H", 0.3729, 0.8559, 0.2624], ["H", 0.2618, 0.232, 0.9188], ["H", 0.5665, 0.5362, 0.9078], ["H", 0.8433, 0.6334, 0.8886], ["H", 0.8082, 0.1498, 0.9015]]}, "structure_after_r2scan": {"lattice_angstrom": [[11.0, 0.0, 0.0], [-5.5, 9.526, 0.0], [0.0, 0.0, 25.139]], "sites_fractional": [["Mo", 0.1982, 0.72, 0.0548], ["S", 0.8645, 0.3864, 0.9922], ["S", 0.8657, 0.3875, 0.1167], ["Mo", 0.365, 0.0531, 0.0551], ["S", 0.0318, 0.72, 0.9924], ["S", 0.0313, 0.72, 0.1169], ["Mo", 0.1992, 0.2202, 0.0545], ["S", 0.8642, 0.8864, 0.9923], ["S", 0.8647, 0.8869, 0.1168], ["Mo", 0.3651, 0.5537, 0.055], ["S", 0.0322, 0.2196, 0.9921], ["S", 0.0323, 0.2201, 0.1158], ["Mo", 0.5314, 0.8868, 0.0554], ["S", 0.199, 0.5541, 0.9924], ["S", 0.1974, 0.5529, 0.1168], ["Mo", 0.5314, 0.3868, 0.0552], ["S", 0.1987, 0.0527, 0.9928], ["S", 0.1979, 0.053, 0.1169], ["Mo", 0.6977, 0.7204, 0.0548], ["S", 0.3656, 0.3878, 0.9931], ["S", 0.3647, 0.3867, 0.1172], ["Mo", 0.8645, 0.0532, 0.0544], ["S", 0.5311, 0.7212, 0.993], ["S", 0.5315, 0.72, 0.1174], ["Mo", 0.6985, 0.2205, 0.0549], ["S", 0.3653, 0.8867, 0.9929], ["S", 0.3643, 0.8862, 0.1173], ["Mo", 0.8653, 0.5533, 0.0546], ["S", 0.5313, 0.2202, 0.9928], ["S", 0.5318, 0.2201, 0.1172], ["Mo", 0.0311, 0.8863, 0.0546], ["S", 0.6982, 0.5533, 0.9931], ["S", 0.6988, 0.5538, 0.1169], ["Mo", 0.0315, 0.3869, 0.0542], ["S", 0.697, 0.0532, 0.993], ["S", 0.6989, 0.0539, 0.1171], ["O", 0.8618, 0.727, 0.5938], ["Zr", 0.0717, 0.1405, 0.483], ["O", 0.3537, 0.2708, 0.5674], ["Zr", 0.4603, 0.2575, 0.4315], ["O", 0.3058, 0.643, 0.4713], ["O", 0.3928, 0.3971, 0.429], ["O", 0.9242, 0.9225, 0.8019], ["O", 0.2827, 0.8444, 0.282], ["O", 0.6673, 0.4112, 0.4314], ["O", 0.7388, 0.6328, 0.7616], ["O", 0.8322, 0.3187, 0.5217], ["Dy", 0.056, 0.4629, 0.4821], ["Zr", 0.0604, 0.4907, 0.8068], ["O", 0.9497, 0.6064, 0.5109], ["O", 0.0068, 0.9334, 0.5148], ["O", 0.102, 0.0666, 0.3291], ["Zr", 0.5506, 0.9811, 0.6506], ["O", 0.4917, 0.0547, 0.8091], ["Zr", 0.8259, 0.0936, 0.3978], ["O", 0.6466, 0.3438, 0.5999], ["O", 0.9523, 0.5276, 0.3037], ["Dy", 0.7213, 0.4514, 0.5198], ["O", 0.4388, 0.4891, 0.3233], ["O", 0.0568, 0.7985, 0.3515], ["O", 0.9203, 0.5368, 0.6296], ["Zr", 0.4192, 0.1786, 0.7736], ["Dy", 0.1382, 0.2806, 0.7112], ["O", 0.0443, 0.3549, 0.6449], ["O", 0.4094, 0.0247, 0.6157], ["O", 0.8317, 0.0758, 0.4809], ["Zr", 0.6193, 0.6995, 0.5992], ["O", 0.6803, 0.0901, 0.587], ["Dy", 0.0974, 0.5665, 0.6764], ["O", 0.2933, 0.877, 0.4035], ["O", 0.7694, 0.8193, 0.6624], ["O", 0.9023, 0.2483, 0.2258], ["O", 0.3893, 0.887, 0.7087], ["Dy", 0.0829, 0.7915, 0.4509], ["O", 0.404, 0.5709, 0.5636], ["O", 0.9497, 0.1872, 0.7677], ["Dy", 0.3104, 0.058, 0.5428], ["O", 0.4017, 0.7217, 0.3587], ["O", 0.3048, 0.3766, 0.6513], ["O", 0.6274, 0.602, 0.5193], ["O", 0.2479, 0.1212, 0.4623], ["Dy", 0.176, 0.6594, 0.3413], ["O", 0.5063, 0.7942, 0.6235], ["O", 0.1583, 0.4838, 0.7426], ["O", 0.2653, 0.2662, 0.7791], ["O", 0.5599, 0.7698, 0.261], ["O", 0.9338, 0.5493, 0.7501], ["Zr", 0.2432, 0.9436, 0.6783], ["O", 0.0111, 0.0728, 0.6714], ["Dy", 0.8309, 0.5509, 0.3734], ["Zr", 0.0369, 0.7204, 0.5789], ["O", 0.944, 0.9889, 0.4198], ["Zr", 0.9197, 0.8745, 0.3549], ["O", 0.5368, 0.5695, 0.8859], ["Dy", 0.8331, 0.9726, 0.7268], ["Zr", 0.4464, 0.8355, 0.4302], ["O", 0.7474, 0.6779, 0.3308], ["O", 0.4398, 0.6272, 0.804], ["O", 0.2452, 0.2386, 0.887], ["Zr", 0.9522, 0.3525, 0.2945], ["O", 0.0393, 0.7917, 0.6987], ["O", 0.1349, 0.525, 0.5648], ["Zr", 0.7362, 0.457, 0.7962], ["Zr", 0.3594, 0.4311, 0.8332], ["O", 0.155, 0.3971, 0.8468], ["O", 0.2061, 0.8272, 0.5245], ["O", 0.8312, 0.11, 0.8679], ["O", 0.7174, 0.0936, 0.698], ["O", 0.5262, 0.1829, 0.497], ["O", 0.8285, 0.2442, 0.3526], ["Zr", 0.1991, 0.3728, 0.5848], ["O", 0.868, 0.7286, 0.4244], ["O", 0.495, 0.9014, 0.5093], ["O", 0.7544, 0.8799, 0.5615], ["O", 0.5939, 0.5358, 0.6458], ["Dy", 0.4086, 0.8276, 0.7887], ["Dy", 0.6764, 0.7344, 0.8221], ["O", 0.1446, 0.4308, 0.3214], ["Zr", 0.5737, 0.7108, 0.3341], ["Dy", 0.0298, 0.7905, 0.7852], ["O", 0.8407, 0.6434, 0.853], ["O", 0.2057, 0.7544, 0.6294], ["O", 0.233, 0.9808, 0.7631], ["Dy", 0.8125, 0.6325, 0.6779], ["O", 0.6222, 0.0338, 0.4219], ["O", 0.0381, 0.5839, 0.4134], ["O", 0.0432, 0.1635, 0.5646], ["Dy", 0.0363, 0.1467, 0.8386], ["Zr", 0.6654, 0.1007, 0.5075], ["O", 0.1719, 0.6997, 0.816], ["O", 0.3813, 0.1735, 0.6925], ["O", 0.5689, 0.7272, 0.4344], ["Dy", 0.8307, 0.3031, 0.6118], ["Zr", 0.4266, 0.5476, 0.4823], ["O", 0.0486, 0.255, 0.4172], ["Dy", 0.2275, 0.3006, 0.3594], ["Dy", 0.3347, 0.7364, 0.5614], ["Dy", 0.7228, 0.1487, 0.7896], ["O", 0.3985, 0.2067, 0.3577], ["Zr", 0.4662, 0.3256, 0.6332], ["Dy", 0.2572, 0.9907, 0.3339], ["O", 0.2023, 0.3672, 0.5011], ["O", 0.133, 0.9465, 0.6074], ["O", 0.6371, 0.2876, 0.7491], ["Dy", 0.7812, 0.8221, 0.481], ["Zr", 0.9478, 0.9596, 0.6018], ["O", 0.7524, 0.9213, 0.3476], ["O", 0.5187, 0.3659, 0.8202], ["O", 0.8457, 0.3705, 0.8299], ["O", 0.6456, 0.9045, 0.7861], ["H", 0.4935, 0.4445, 0.316], ["H", 0.9424, 0.2146, 0.1998], ["H", 0.6339, 0.8506, 0.2436], ["H", 0.3656, 0.8478, 0.2675], ["H", 0.2959, 0.196, 0.9013], ["H", 0.5784, 0.5229, 0.9046], ["H", 0.8654, 0.6336, 0.8889], ["H", 0.8211, 0.1579, 0.898]]}, "definitions": "The barrier for holes is the channel's valence edge less the insulator's, and that for electrons is the insulator's conduction edge less the channel's. By our own rule, the glass's valence edge passes over one filled level for every 20 anions, which in oxides usually puts it 0.2 to 0.7 eV under the highest, and with nitrogen can put it further. Its conduction edge passes over up to as many empty levels that are spread over fewer than ten atoms.", "run_times": ["r²SCAN and HSE06 on the channel in our DFT code, 2 runs (3 to 12 atoms): 8 to 30 s each on 16 vCPUs (AMD EPYC, Intel Xeon).", "melt, quench and vibrations of the glass with PET-MAD, 6 runs (99 atoms): 1,645 to 2,192 s each on 4 vCPUs (AMD EPYC).", "r²SCAN relaxation of the glass in our DFT code, 6 runs (99 atoms): 100 to 491 s each on 16 vCPUs (AMD EPYC, Intel Xeon).", "levels of the glass in our DFT code, once with HSE06 and twice with dielectric-dependent PBE0, 6 runs (99 atoms): 226 to 477 s each on 16 vCPUs (AMD EPYC, Intel Xeon).", "melt and quench of the film with PET-MAD, 16 runs (122 atoms): 630 to 2,782 s each on 4 vCPUs (AMD EPYC, Intel Xeon).", "relaxation of the sheet on the film with PET-MAD and D3, 16 runs (158 atoms): 476 to 1,164 s each on 4 vCPUs (AMD EPYC).", "r²SCAN+rVV10 relaxation of the stack in our DFT code, 16 runs (158 atoms): 69 to 206 s each on 16 vCPUs (AMD EPYC, Intel Xeon)."]}